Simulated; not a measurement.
{"step": "CH3N* → CH2N* + H*", "face": "NiSi(010)", "about": "Part of a network of reactions for the thermal atomic layer deposition of NiSi on itself. The slab was cut from the crystal at rev-vdW-DF2's lattice (a = 5.156, b = 3.364, c = 5.600 Å), and is 6.7 Å thick, with its lowest 40% of atoms held and Ni and Si outermost. In rev-vdW-DF2 its surface energy is 16% above that of the lowest face that was tried, (111), at chemical potentials midway between those of the film's equilibria with its two neighbouring solids. In rev-vdW-DF2's tests of this slab with Cl, CO and an adatom, a finer k-mesh than the energies' moved an energy of adsorption by up to 0.01 eV (0.9%), a wider cell (where the site was the same) by 0.05 eV (3.9%), and more held layers by 0.03 eV (2.3%), where the percentages are of those energies' mean size. Large adsorbates in the wide cell also shift the top atoms sideways, by up to 0.5 Å, which those tests don't cover. ", "method": "Plane-wave PAW DFT in our DFT code. rev-vdW-DF2 made the structures and vibrations, from starts that learned potentials proposed, and r²SCAN+rVV10, optB88-vdW and RPBE are single points on those structures. optB88-vdW is close kin to rev-vdW-DF2, so their agreement shows little, and RPBE has no dispersion, so it binds large fragments too weakly. A star marks what is adsorbed. Each fragment is alone in its cell on a clean face, where a film that grows is crowded and rough. Energies are electronic, with no zero-point energy unless they say so. The slab is Ni40Si40, with its lowest 32 atoms held, in a cell of 1.16 nm² by 22.5 Å, with a dipole correction. Its k-mesh is 2×2 shifted for structures and 3×3 shifted for energies, which are extrapolated from a Gaussian smearing of 0.2 eV. Each energy had a search for lower electronic states. rev-vdW-DF2's also tested for a magnet, and the other methods have spin only where it found one. Wavenumbers are with the slab held still, so by the reduced mass the stretch of a bond to one of its atoms is too low, by up to about half where that atom is much the lighter. Reactants and products are each at their lowest found, and apart, from runs that aren't among those timed here. Atoms count as bonded within 1.22 times the sum of their covalent radii plus 0.1 Å, and hollows of different stacking aren't told apart.", "search": "The learned potential PET-MAD began 18 scans and 40 guesses with the bonds half made, and refined the lowest, which it also tried at 24 other places. Another learned potential climbed from 32 copies of the lowest tops. DFT tried 4 of the lowest paths, and a lower one may exist. Moves between sites and conformers are taken to be faster than the step. One calculator jumped between all these structures, which is the likely cause of any warning on its trajectory's energy.", "known_errors": ["Against 15 barriers of small molecules on Ru, Rh, Ir and NiAl, derived from measurements (three are those of functionals that match molecular beams, one of them RPBE), the mean absolute error was 0.41 eV (46% of the mean size) in rev-vdW-DF2, 0.50 (55%) in r²SCAN+rVV10, 0.35 (39%) in optB88-vdW and 0.16 (18%) in RPBE. On average rev-vdW-DF2 put the 7 from the gas 0.56 eV (77%) too low, the 5 splittings on the surface 0.29 eV (31%) too low and the 3 recombinations 0.28 eV (22%) too high. In rev-vdW-DF2, 29 differences between them of over 0.2 eV (0.87 on average) were 58% off, and 86% had the right sign. So rev-vdW-DF2 missed our pass mark (0.2 eV and 25%, with differences under 50% off and 85% right in sign). RPBE met it. Trends between faces are barely tested. No measured case had a halogen, a precursor or a large ligand, or was on Mo or a silicide.", "A random 162 steps were searched again on PET-MAD alone, about three times as hard and from another seed. In rev-vdW-DF2 its top was over 0.1 eV lower (about 14% of a typical barrier) in 24, and that much higher in 11. Only 10 of the lower ones were converged saddles that lead to the products, and those were at most 0.5 eV lower.", "As a test of the program alone, VASP made r²SCAN+rVV10 single points on the same structures for 1099 steps of smaller fragments without spin. Its barriers differed from our DFT code's by a mean 0.004 eV (0.6% of their mean size), and by at most 0.03."], "outcome": "The top is a saddle that was converged on DFT's forces, with a negative curvature along its mode. DFT relaxations from its two sides gave the structures before and after it. Those could stop at 0.05 eV/Å, so either may be a shelf and no true minimum.", "top_above_the_reactants_eV": {"rev-vdW-DF2": 1.24, "r²SCAN+rVV10": 1.32, "optB88-vdW": 1.31, "RPBE": 1.4, "range": "0.16 eV, 12% of their mean size (0.08 eV without RPBE)"}, "reaction_energy_eV": {"rev-vdW-DF2": 0.47, "r²SCAN+rVV10": 0.34, "optB88-vdW": 0.48, "RPBE": 0.6, "range": "0.26 eV, 55% of their mean size (0.14 eV without RPBE)", "signs": "agree"}, "rates": {"about": "By transition-state theory, at kT/h over the highest in free energy of the top and the two sides, with no tunnelling, diffusion or count of equivalent paths. Where two fragments meet, a constant is per site, and is to be multiplied by both coverages. The adsorbate's atoms vibrate harmonically on a rigid slab, with imaginary modes and those under 50 cm⁻¹ raised to that, which understates the entropy of what is loosely bound.", "°C": [200, 300, 400], "forward": {"rev-vdW-DF2_zero_point_change_to_the_top_eV": -0.18, "rev-vdW-DF2_prefactor_over_the_top_at_300_°C_per_s": "2.3e+12", "log10_rate_constant_per_s": {"rev-vdW-DF2": [1.0, 3.0, 4.5], "r²SCAN+rVV10": [0.2, 2.4, 3.9], "optB88-vdW": [0.3, 2.4, 4.0], "RPBE": [-0.7, 1.6, 3.2], "range": [1.7, 1.4, 1.3], "range_without_RPBE": [0.8, 0.6, 0.6]}}, "backward": {"rev-vdW-DF2_zero_point_change_to_the_top_eV": -0.07, "rev-vdW-DF2_prefactor_over_the_top_at_300_°C_per_s": "1.0e+13", "log10_rate_constant_per_s": {"rev-vdW-DF2": [5.5, 6.9, 7.8], "r²SCAN+rVV10": [3.3, 5.0, 6.3], "optB88-vdW": [4.9, 6.4, 7.4], "RPBE": [5.2, 6.6, 7.6], "range": [2.2, 1.9, 1.5], "range_without_RPBE": [2.2, 1.9, 1.5]}}}, "in_rev-vdW-DF2": {"apart": {"CH3N*": "N to 1 Ni and 2 Si", "CH2N*": "C to 1 Si; N to 1 Ni and 1 Si", "H*": "H to 1 Si"}, "along_the_path": {"before": {"eV_against_the_top_on_the_structures_mesh": -1.25, "parting_C1–H3_Å": 1.1, "bonded": "N to 1 Ni and 2 Si"}, "top": {"eV_against_the_top_on_the_structures_mesh": 0.0, "parting_C1–H3_Å": 1.73, "bonded": "C to 1 Ni; H to 2 Ni; N to 2 Si"}, "after": {"eV_against_the_top_on_the_structures_mesh": -0.06, "parting_C1–H3_Å": 2.13, "bonded": "C to 1 Ni; H to 2 Ni; N to 1 Ni and 2 Si"}}, "at_the_top": {"bonds_to_the_slab_Å": {"C1–Ni(s)": [2.21], "H3–Ni(s)": [1.61, 1.74], "N5–Si(s)": [1.84, 1.85]}, "own_bonds_Å": {"C1–H2": 1.1, "C1–H4": 1.1, "C1–N5": 1.39}, "bader_charge_e": -1.36, "bader_charges_e": {"C1": 0.29, "H2": 0.07, "H3": -0.11, "H4": 0.05, "N5": -1.67}, "work_function_eV": {"clean": 5.01, "with_it": 4.61}, "d_band_centre_of_the_bonded_atoms_when_clean_eV": -1.77, "largest_move_of_a_slab_atom_Å": 0.33, "wavenumbers_cm-1": "492i 229 258 327 398 514 524 722 1023 1141 1155 1420 1425 2975 3056", "structure_Å": "C1 0.00 0.00 1.80; H2 0.57 -0.68 2.45; H3 1.11 1.05 1.01; H4 -0.30 0.94 2.28; N5 -0.95 -0.59 0.97; Ni(s) 1.47 -0.28 0.17; Ni(s) 1.96 2.14 -0.05; Si(s) -0.24 -2.00 -0.01; Si(s) -2.18 0.36 0.00"}}, "run_times": ["a search for a fragment's poses with the learned potential PET-MAD (85 atoms): 208 s on 16 vCPUs (AMD EPYC).", "a search for a step's saddles with the learned potential PET-MAD (85 atoms): 807 s on 16 vCPUs (Intel Xeon).", "rev-vdW-DF2 search for a saddle and its ends in our DFT code, with the learned potential PET-MAD choosing the steps, 2 runs (85 atoms): 603 to 952 s each on 16 vCPUs (AMD EPYC).", "rev-vdW-DF2 relaxation of a slab in our DFT code (80 atoms): 40 s on 16 vCPUs (Intel Xeon).", "rev-vdW-DF2 single point on a slab in our DFT code, with a search for lower electronic states, 3 runs (80 to 85 atoms): 25 to 467 s each on 16 vCPUs (AMD EPYC, Intel Xeon).", "r²SCAN+rVV10 single point on a slab in our DFT code, with a search for lower electronic states, 2 runs (80 to 85 atoms): 190 to 243 s each on 16 vCPUs (AMD EPYC, Intel Xeon).", "optB88-vdW single point on a slab in our DFT code, with a search for lower electronic states, 2 runs (80 to 85 atoms): 48 to 90 s each on 16 vCPUs (AMD EPYC, Intel Xeon).", "RPBE single point on a slab in our DFT code, with a search for lower electronic states, 2 runs (80 to 85 atoms): 28 to 35 s each on 16 vCPUs (AMD EPYC).", "searches for saddles and their ends with a learned potential, and not DFT (85 atoms): 16 s on one shared H100.", "rev-vdW-DF2 force constants of an adsorbate by finite differences in our DFT code (85 atoms): 336 s on 16 vCPUs (AMD EPYC)."]}